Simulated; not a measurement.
{"material": "amorphous Si₀.₆Mg₀.₄O₁.₆ on 4H-SiC", "family": "amorphous insulators on GaN and silicon carbide", "design": {"channel": "4H-SiC", "host": "Si", "guest": "Mg", "share": 0.4, "nitrogen": 0}, "what": "one cell of amorphous Si₀.₆Mg₀.₄O₁.₆", "formula": "Mg18O72Si27", "method": "Quenched from the melt with the learned potential PET-MAD, which also gave the vibrations, and relaxed with its cell in r²SCAN (our DFT code). The gap with vibrations is from one snapshot, so its difference from the gap at rest is noisy. A gap is at Γ. It passes over one filled level for every 20 anions, and up to as many empty ones that are spread over fewer than ten atoms. The optical permittivity is from r²SCAN in VASP.", "check_against_measurements": {"summary": "Barriers for holes were compared with 18 photoemission values from three groups, mostly of simple oxides on GaN. A change of insulator within one group's values was 0.63 eV off, against 1.03 eV for predicting no change, but among the metal oxides alone it was hardly better than predicting no change. Barriers for electrons failed the same check (1.6 eV off, no better than no change), and oxynitrides, the interface's own dipole and the other properties are unchecked.", "properties": {"barrier for holes": {"bar": "missed, with an error in a change of 0.63 eV, where 0.5 was allowed and predicting no change gives 1.03", "least_change_taken_as_resolved": "0.65 eV"}}, "failed": {"barrier for electrons": "an error in a change of 1.63 eV, against a bar of 0.50 and 1.60 for predicting no change"}}, "known_limit": "Against 12 measured cases on GaN and SiC, ten of this method's conduction edges were within about 0.8 eV, as often high as low. MgO's was about 3 eV too low, and that of an oxide of Al and Ti 1.5 eV too high. So a change in the barrier for electrons between insulators was no better than predicting none.", "caveats": ["By our own rule, a cell is partly crystallised if its cations' strongest Bragg peak is over half a perfect crystal's. Glassy ones have 0.15 to 0.4 of it, and some lie between.", "The hybrid's gaps of these glasses can miss those of real films by about 2 eV either way. Silica's is 9.9 eV against a measured 8.9 (Afanas'ev and Stesmans, 2000), and MgO's barriers on GaN are 2.3 eV for holes and 0.1 for electrons, against a measured 1.2 and 2.8 (Supardan and colleagues, 2019)."], "quench_ps": 13.8, "partly_crystallised": false, "density_g_cm3": 2.507, "optical_permittivity_zz": 2.331, "gap_ev": {"r2scan": 4.484, "hse06": 5.592, "dielectric_dependent_pbe0": 8.139, "dielectric_dependent_pbe0_with_vibrations": 7.925}, "cations": {"Mg": {"anions_around": 4.444, "median_bond_angstrom": 2.024}, "Si": {"anions_around": 4.0, "median_bond_angstrom": 1.622}}, "largest_force_left_ev_angstrom": 0.055, "structure_from_learned_potential": {"lattice_angstrom": [[11.575, 0.0, 0.0], [0.0, 11.575, 0.0], [0.0, 0.0, 11.575]], "sites_fractional": [["O", 0.5254, 0.1103, 0.7177], ["Mg", 0.8651, 0.1534, 0.2249], ["O", 0.0038, 0.7091, 0.9589], ["O", 0.7874, 0.9654, 0.5278], ["Mg", 0.6119, 0.286, 0.5443], ["O", 0.111, 0.8972, 0.3547], ["Mg", 0.6409, 0.7355, 0.8394], ["O", 0.968, 0.5386, 0.134], ["O", 0.6187, 0.9378, 0.1243], ["Mg", 0.339, 0.6805, 0.4607], ["O", 0.2855, 0.3935, 0.9416], ["O", 0.139, 0.914, 0.5887], ["O", 0.2426, 0.8441, 0.8432], ["O", 0.7161, 0.1591, 0.5632], ["O", 0.476, 0.1196, 0.0984], ["O", 0.4811, 0.2859, 0.2484], ["O", 0.822, 0.3116, 0.2591], ["O", 0.2765, 0.2101, 0.1371], ["Si", 0.5374, 0.5345, 0.608], ["Si", 0.979, 0.0701, 0.9606], ["O", 0.7212, 0.5984, 0.087], ["O", 0.9714, 0.9366, 0.9177], ["O", 0.425, 0.8229, 0.1864], ["O", 0.5148, 0.7864, 0.5239], ["O", 0.9497, 0.152, 0.8479], ["Mg", 0.1759, 0.6943, 0.8921], ["Si", 0.9036, 0.8211, 0.9692], ["O", 0.1706, 0.7166, 0.492], ["Mg", 0.491, 0.4291, 0.3509], ["Mg", 0.479, 0.1178, 0.8852], ["O", 0.5977, 0.4155, 0.6457], ["Si", 0.4381, 0.1148, 0.609], ["O", 0.4771, 0.6225, 0.0993], ["Mg", 0.6497, 0.0148, 0.6449], ["Si", 0.7387, 0.5042, 0.978], ["O", 0.9303, 0.1049, 0.6171], ["O", 0.066, 0.1589, 0.2266], ["Si", 0.6381, 0.7624, 0.5904], ["O", 0.3678, 0.0864, 0.3], ["Si", 0.3015, 0.509, 0.7005], ["O", 0.1149, 0.0886, 0.0077], ["O", 0.4783, 0.7639, 0.8745], ["O", 0.1238, 0.1014, 0.7168], ["Si", 0.5562, 0.8568, 0.2174], ["O", 0.4782, 0.3066, 0.8646], ["Si", 0.6079, 0.0741, 0.0863], ["O", 0.4301, 0.2385, 0.5436], ["Si", 0.3684, 0.8354, 0.9101], ["O", 0.1041, 0.5302, 0.3151], ["Si", 0.401, 0.179, 0.2051], ["Si", 0.2358, 0.516, 0.2689], ["O", 0.4383, 0.5436, 0.7161], ["O", 0.5628, 0.9138, 0.3425], ["O", 0.3135, 0.4376, 0.351], ["O", 0.6293, 0.7324, 0.224], ["Si", 0.1408, 0.1898, 0.1133], ["Si", 0.9986, 0.3773, 0.5636], ["O", 0.7387, 0.7543, 0.4934], ["O", 0.9595, 0.8126, 0.5037], ["O", 0.1059, 0.3252, 0.4869], ["O", 0.8987, 0.8445, 0.1063], ["O", 0.105, 0.5217, 0.9587], ["Si", 0.9991, 0.17, 0.7178], ["Si", 0.974, 0.5665, 0.2736], ["O", 0.2982, 0.7398, 0.0222], ["O", 0.8924, 0.1189, 0.0556], ["O", 0.6704, 0.3712, 0.4089], ["Si", 0.9805, 0.5729, 0.0002], ["O", 0.7879, 0.7836, 0.9101], ["O", 0.3458, 0.867, 0.4238], ["Mg", 0.2375, 0.0242, 0.8717], ["Si", 0.1792, 0.4191, 0.0233], ["Mg", 0.7617, 0.2118, 0.9953], ["O", 0.655, 0.8517, 0.6939], ["O", 0.4829, 0.5503, 0.4819], ["O", 0.0968, 0.3102, 0.0512], ["O", 0.3065, 0.174, 0.8599], ["O", 0.5066, 0.0163, 0.5268], ["O", 0.8824, 0.3359, 0.4904], ["Mg", 0.2512, 0.9936, 0.3595], ["Si", 0.3692, 0.7037, 0.1378], ["Mg", 0.1229, 0.6044, 0.6031], ["Si", 0.097, 0.8336, 0.4804], ["O", 0.951, 0.7007, 0.279], ["O", 0.2116, 0.5972, 0.7588], ["O", 0.7144, 0.3726, 0.0196], ["Si", 0.8081, 0.3825, 0.3779], ["O", 0.2945, 0.3692, 0.7271], ["O", 0.3189, 0.0487, 0.6432], ["O", 0.8698, 0.5074, 0.3458], ["O", 0.2332, 0.4746, 0.1372], ["O", 0.6404, 0.0986, 0.9523], ["O", 0.9966, 0.5094, 0.5922], ["O", 0.8722, 0.5189, 0.9342], ["Mg", 0.6513, 0.3233, 0.2027], ["Mg", 0.275, 0.353, 0.5015], ["Mg", 0.9866, 0.8612, 0.251], ["Si", 0.8328, 0.8514, 0.4574], ["O", 0.1766, 0.1026, 0.4762], ["O", 0.8966, 0.1194, 0.3938], ["O", 0.3904, 0.97, 0.9369], ["O", 0.0015, 0.3044, 0.6877], ["O", 0.6521, 0.5515, 0.881], ["O", 0.302, 0.6462, 0.2528], ["O", 0.2686, 0.5166, 0.5651], ["Mg", 0.8006, 0.7531, 0.2095], ["Mg", 0.5583, 0.4364, 0.8107], ["O", 0.6251, 0.6371, 0.6495], ["O", 0.6944, 0.1568, 0.1594], ["Mg", 0.0563, 0.1893, 0.395], ["Si", 0.3405, 0.3054, 0.8477], ["Si", 0.1858, 0.044, 0.6011], ["Si", 0.4755, 0.9021, 0.4514], ["Si", 0.8328, 0.1008, 0.5156], ["Si", 0.6011, 0.6037, 0.1615], ["O", 0.8313, 0.8807, 0.3225], ["O", 0.5953, 0.4909, 0.2355]]}, "structure_after_r2scan": {"lattice_angstrom": [[11.392, 0.091, -0.005], [0.091, 11.591, 0.313], [-0.005, 0.313, 11.785]], "sites_fractional": [["O", 0.5271, 0.098, 0.7141], ["Mg", 0.8626, 0.152, 0.2297], ["O", 0.0055, 0.7169, 0.9572], ["O", 0.7891, 0.9628, 0.5272], ["Mg", 0.6077, 0.2817, 0.552], ["O", 0.1107, 0.9022, 0.3563], ["Mg", 0.6465, 0.7412, 0.843], ["O", 0.9664, 0.5523, 0.1358], ["O", 0.6229, 0.936, 0.1308], ["Mg", 0.3399, 0.6721, 0.4705], ["O", 0.2893, 0.3899, 0.9477], ["O", 0.138, 0.9076, 0.5888], ["O", 0.2457, 0.849, 0.836], ["O", 0.7119, 0.1528, 0.5627], ["O", 0.472, 0.1126, 0.109], ["O", 0.4814, 0.2895, 0.2398], ["O", 0.8093, 0.308, 0.2649], ["O", 0.2746, 0.2115, 0.1407], ["Si", 0.5409, 0.5271, 0.6024], ["Si", 0.9814, 0.0763, 0.9657], ["O", 0.7167, 0.6013, 0.0769], ["O", 0.9769, 0.9449, 0.9243], ["O", 0.4208, 0.8237, 0.1863], ["O", 0.5131, 0.7802, 0.5279], ["O", 0.9533, 0.1565, 0.849], ["Mg", 0.1771, 0.6989, 0.8831], ["Si", 0.9061, 0.829, 0.973], ["O", 0.1714, 0.7147, 0.4913], ["Mg", 0.4969, 0.4249, 0.3498], ["Mg", 0.4821, 0.1147, 0.8782], ["O", 0.5929, 0.405, 0.6514], ["Si", 0.4376, 0.106, 0.6073], ["O", 0.476, 0.6271, 0.1011], ["Mg", 0.6517, 0.0012, 0.6419], ["Si", 0.7398, 0.5095, 0.9751], ["O", 0.9235, 0.0988, 0.6267], ["O", 0.0626, 0.1602, 0.2293], ["Si", 0.6432, 0.7512, 0.5851], ["O", 0.3696, 0.0947, 0.3118], ["Si", 0.3021, 0.5139, 0.6989], ["O", 0.1162, 0.094, 0.0158], ["O", 0.4818, 0.7661, 0.8749], ["O", 0.1226, 0.0908, 0.7167], ["Si", 0.553, 0.8541, 0.2206], ["O", 0.4835, 0.3045, 0.8673], ["Si", 0.6066, 0.0736, 0.0906], ["O", 0.4266, 0.234, 0.5451], ["Si", 0.3698, 0.8378, 0.908], ["O", 0.1018, 0.5249, 0.3126], ["Si", 0.4013, 0.1812, 0.2086], ["Si", 0.2354, 0.5143, 0.2665], ["O", 0.441, 0.5499, 0.7076], ["O", 0.5593, 0.9062, 0.343], ["O", 0.3174, 0.4401, 0.3533], ["O", 0.6298, 0.7287, 0.2247], ["Si", 0.1378, 0.1918, 0.116], ["Si", 0.9971, 0.3748, 0.5559], ["O", 0.7383, 0.758, 0.483], ["O", 0.9604, 0.8097, 0.5039], ["O", 0.1079, 0.3264, 0.4829], ["O", 0.9035, 0.8443, 0.108], ["O", 0.1113, 0.5305, 0.9649], ["Si", 0.9976, 0.165, 0.7179], ["Si", 0.9702, 0.5686, 0.2738], ["O", 0.2974, 0.7477, 0.019], ["O", 0.8923, 0.1226, 0.0573], ["O", 0.6632, 0.3746, 0.4191], ["Si", 0.9832, 0.5811, 0.003], ["O", 0.7881, 0.7983, 0.9144], ["O", 0.3414, 0.8681, 0.4268], ["Mg", 0.2398, 0.0262, 0.8586], ["Si", 0.1831, 0.4202, 0.0279], ["Mg", 0.7585, 0.2144, 0.9952], ["O", 0.6617, 0.8337, 0.6881], ["O", 0.4819, 0.5447, 0.4792], ["O", 0.0931, 0.3153, 0.053], ["O", 0.3069, 0.1762, 0.8577], ["O", 0.5054, 0.0093, 0.5263], ["O", 0.881, 0.3318, 0.4861], ["Mg", 0.2482, 0.0005, 0.3621], ["Si", 0.366, 0.7082, 0.1355], ["Mg", 0.1137, 0.6021, 0.6007], ["Si", 0.0989, 0.8338, 0.4803], ["O", 0.9488, 0.7023, 0.2869], ["O", 0.2091, 0.6015, 0.753], ["O", 0.7135, 0.3765, 0.0178], ["Si", 0.7995, 0.3808, 0.3773], ["O", 0.2968, 0.3763, 0.7352], ["O", 0.3181, 0.0402, 0.6463], ["O", 0.8622, 0.5042, 0.3379], ["O", 0.2369, 0.4661, 0.1417], ["O", 0.6378, 0.1004, 0.9576], ["O", 0.9898, 0.506, 0.5805], ["O", 0.8772, 0.5244, 0.938], ["Mg", 0.6483, 0.3246, 0.1893], ["Mg", 0.2772, 0.3563, 0.5026], ["Mg", 0.9941, 0.8616, 0.2493], ["Si", 0.8348, 0.8556, 0.4535], ["O", 0.1729, 0.101, 0.4794], ["O", 0.8993, 0.1208, 0.4005], ["O", 0.392, 0.9705, 0.9335], ["O", 0.0026, 0.2985, 0.6793], ["O", 0.656, 0.5569, 0.8732], ["O", 0.292, 0.6466, 0.2421], ["O", 0.2665, 0.5172, 0.5659], ["Mg", 0.7996, 0.7675, 0.2179], ["Mg", 0.5626, 0.4385, 0.8117], ["O", 0.6404, 0.6192, 0.6314], ["O", 0.6933, 0.1567, 0.1572], ["Mg", 0.056, 0.1952, 0.3939], ["Si", 0.3431, 0.307, 0.853], ["Si", 0.1836, 0.0363, 0.6019], ["Si", 0.4732, 0.8983, 0.4531], ["Si", 0.833, 0.0988, 0.5192], ["Si", 0.6033, 0.6052, 0.1596], ["O", 0.8373, 0.8931, 0.3206], ["O", 0.6011, 0.4891, 0.2333]]}, "run_times": ["r²SCAN and HSE06 on the channel's crystal in our DFT code (8 atoms): 8 s on 16 vCPUs (Intel Xeon).", "melt, quench and vibrations of the glass with PET-MAD, 6 runs (117 atoms): 1,470 to 2,475 s each on 4 vCPUs (AMD EPYC, Intel Xeon).", "r²SCAN relaxation of the glass in our DFT code, 6 runs (117 atoms): 83 to 596 s each on 16 vCPUs (AMD EPYC, Intel Xeon).", "levels of the glass in our DFT code, once with HSE06 and twice with dielectric-dependent PBE0, 6 runs (117 atoms): 192 to 571 s each on 16 vCPUs (AMD EPYC, Intel Xeon).", "melt and quench of the insulator on the channel with PET-MAD, 10 runs (292 atoms): 843 to 2,127 s each on 16 vCPUs (AMD EPYC, Intel Xeon).", "r²SCAN relaxation of the stack in our DFT code, 10 runs (388 atoms): 171 to 499 s each on 16 vCPUs (Intel Xeon)."]}